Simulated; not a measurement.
{"step": "Ta((CH3)3CN)(N(CH3)2)2(NH2)* → Ta((CH3)3CN)(N(CH3)2)2(NH)* + H*", "face": "ε-TaN(10-11)", "about": "Part of a network of reactions for the thermal atomic layer deposition of TaN on itself. The slab was cut from the crystal at rev-vdW-DF2's lattice (a = 5.210, c = 2.913 Å), and is 9.2 Å thick, with its lowest 58% of atoms held and N outermost. In rev-vdW-DF2 it had the lowest surface energy of 12 endings with the film's own formula, of 4 low-index faces that aren't polar, each in its smallest cell. In rev-vdW-DF2's tests of this slab with Cl, CO and an adatom, a finer k-mesh than the energies' moved an energy of adsorption by up to 0.02 eV (0.7%), a wider cell (where the site was the same) by 0.006 eV (0.3%), and more held layers by 0.03 eV (1.1%), where the percentages are of those energies' mean size. Vibrations are taken on a rigid slab, so by the reduced mass the stretch of a bond to one of its N, other than H's, can be a quarter or more too low. The film is taken to be this form of the crystal, though it may grow in another, or be amorphous.", "method": "Plane-wave PAW DFT in our DFT code. rev-vdW-DF2 made the structures and vibrations, from starts that learned potentials proposed, and r²SCAN+rVV10, optB88-vdW and RPBE are single points on those structures. optB88-vdW is close kin to rev-vdW-DF2, so their agreement shows little, and RPBE has no dispersion, so it binds large fragments too weakly. A star marks what is adsorbed. Each fragment is alone in its cell on a clean face, where a film that grows is crowded and rough. Energies are electronic, with no zero-point energy unless they say so. The slab is Ta84N84, with its lowest 98 atoms held, in a cell of 1.96 nm² by 27.5 Å, with a dipole correction. Its k-mesh is 2×2 shifted for structures and 2×2 shifted for energies, which are extrapolated from a Gaussian smearing of 0.2 eV. Each energy had a search for lower electronic states. rev-vdW-DF2's also tested for a magnet, and the other methods have spin only where it found one. Wavenumbers are with the slab held still, so by the reduced mass the stretch of a bond to one of its atoms is too low, by up to about half where that atom is much the lighter. Reactants and products are each at their lowest found, and apart, from runs that aren't among those timed here. Atoms count as bonded within 1.22 times the sum of their covalent radii plus 0.1 Å, and hollows of different stacking aren't told apart.", "search": "The learned potential PET-MAD began 18 scans and 40 guesses with the bonds half made, and refined the lowest, which it also tried at 24 other places. Another learned potential climbed from 32 copies of the lowest tops. A second search began from a low pose of Ta((CH3)3CN)(N(CH3)2)2(NH2)* that DFT had relaxed. DFT tried 5 of the lowest paths, and a lower one may exist. Moves between sites and conformers are taken to be faster than the step. One calculator jumped between all these structures, which is the likely cause of any warning on its trajectory's energy.", "known_errors": ["Against 15 barriers of small molecules on Ru, Rh, Ir and NiAl, derived from measurements (three are those of functionals that match molecular beams, one of them RPBE), the mean absolute error was 0.41 eV (46% of the mean size) in rev-vdW-DF2, 0.50 (55%) in r²SCAN+rVV10, 0.35 (39%) in optB88-vdW and 0.16 (18%) in RPBE. On average rev-vdW-DF2 put the 7 from the gas 0.56 eV (77%) too low, the 5 splittings on the surface 0.29 eV (31%) too low and the 3 recombinations 0.28 eV (22%) too high. In rev-vdW-DF2, 29 differences between them of over 0.2 eV (0.87 on average) were 58% off, and 86% had the right sign. So rev-vdW-DF2 missed our pass mark (0.2 eV and 25%, with differences under 50% off and 85% right in sign). RPBE met it. Trends between faces are barely tested. No measured case had a halogen, a precursor or a large ligand, or was on Mo or a silicide.", "In all 26 whole reactions that were checked against tabulated enthalpies (of metal halides, carbonyls and RuO₄), all four methods put the way from the gaseous precursor to the film too far uphill, by a mean 1.6 to 1.9 eV a molecule (47% to 57% of the mean size). Their spread doesn't show this error, and how it's shared among the steps is unknown.", "A random 162 steps were searched again on PET-MAD alone, about three times as hard and from another seed. In rev-vdW-DF2 its top was over 0.1 eV lower (about 14% of a typical barrier) in 24, and that much higher in 11. Only 10 of the lower ones were converged saddles that lead to the products, and those were at most 0.5 eV lower.", "As a test of the program alone, VASP made r²SCAN+rVV10 single points on the same structures for 1099 steps of smaller fragments without spin. Its barriers differed from our DFT code's by a mean 0.004 eV (0.6% of their mean size), and by at most 0.03."], "outcome": "The top is a saddle that was converged on DFT's forces, with a negative curvature along its mode. DFT relaxations from its two sides gave the structures before and after it. Those could stop at 0.05 eV/Å, so either may be a shelf and no true minimum.", "top_above_the_reactants_eV": {"rev-vdW-DF2": 1.07, "r²SCAN+rVV10": 1.1, "optB88-vdW": 1.12, "RPBE": 1.07, "range": "0.05 eV, 5% of their mean size (0.05 eV without RPBE)"}, "reaction_energy_eV": {"rev-vdW-DF2": -0.62, "r²SCAN+rVV10": -0.64, "optB88-vdW": -0.61, "RPBE": -0.82, "range": "0.21 eV, 31% of their mean size (0.03 eV without RPBE)", "signs": "agree"}, "rates": {"about": "By transition-state theory, at kT/h over the highest in free energy of the top and the two sides, with no tunnelling, diffusion or count of equivalent paths. Where two fragments meet, a constant is per site, and is to be multiplied by both coverages. The adsorbate's atoms vibrate harmonically on a rigid slab, with imaginary modes and those under 50 cm⁻¹ raised to that, which understates the entropy of what is loosely bound.", "°C": [200, 300, 400], "forward": {"rev-vdW-DF2_zero_point_change_to_the_top_eV": -0.18, "rev-vdW-DF2_prefactor_over_the_top_at_300_°C_per_s": "9.9e+12", "log10_rate_constant_per_s": {"rev-vdW-DF2": [3.5, 5.2, 6.4], "r²SCAN+rVV10": [3.1, 4.9, 6.1], "optB88-vdW": [3.0, 4.8, 6.0], "RPBE": [3.4, 5.1, 6.4], "range": [0.5, 0.4, 0.4], "range_without_RPBE": [0.5, 0.4, 0.4]}}, "backward": {"rev-vdW-DF2_zero_point_change_to_the_top_eV": 0.0, "rev-vdW-DF2_prefactor_over_the_top_at_300_°C_per_s": "8.0e+11", "log10_rate_constant_per_s": {"rev-vdW-DF2": [-6.1, -3.0, -0.7], "r²SCAN+rVV10": [-6.7, -3.5, -1.2], "optB88-vdW": [-6.5, -3.3, -1.0], "RPBE": [-8.3, -4.7, -2.2], "range": [2.2, 1.7, 1.5], "range_without_RPBE": [0.6, 0.5, 0.5]}}}, "in_rev-vdW-DF2": {"apart": {"Ta((CH3)3CN)(N(CH3)2)2(NH2)*": "Ta to 1 N and 4 Ta; N to 1 Ta (×3)", "Ta((CH3)3CN)(N(CH3)2)2(NH)*": "Ta to 1 N and 2 Ta; H to 1 Ta; N to 1 Ta; N to 2 Ta", "H*": "H to 2 Ta"}, "along_the_path": {"before": {"eV_against_the_top_on_the_structures_mesh": -1.07, "parting_N34–H36_Å": 1.02, "bonded": "Ta to 1 N and 4 Ta; N to 1 Ta (×3)"}, "top": {"eV_against_the_top_on_the_structures_mesh": 0.0, "parting_N34–H36_Å": 1.42, "bonded": "Ta to 1 N and 4 Ta; N to 1 Ta (×3); H to 1 N and 1 Ta"}, "after": {"eV_against_the_top_on_the_structures_mesh": -0.46, "parting_N34–H36_Å": 2.49, "bonded": "Ta to 1 N and 4 Ta; N to 1 Ta (×3); H to 1 N"}}, "at_the_top": {"bonds_to_the_slab_Å": {"Ta1–N(s)": [2.47], "Ta1–Ta(s)": [2.92, 3.11, 3.16, 3.17], "N15–Ta(s)": [1.97], "N29–Ta(s)": [2.16], "N34–Ta(s)": [2.2], "H36–N(s)": [1.23], "H36–Ta(s)": [2.19]}, "own_bonds_Å": {"C2–C6": 1.54, "C6–C7": 1.54, "C6–C11": 1.54, "Ta1–N15": 2.08, "C6–N15": 1.49, "Ta1–N20": 2.01, "C16–N20": 1.45, "N20–C21": 1.45, "Ta1–N29": 2.43, "C25–N29": 1.47, "N29–C30": 1.49, "Ta1–N34": 2.02}, "bader_charge_e": -0.6, "bader_charges_e": {"Ta1": 1.9, "C2": 0.02, "C6": 0.35, "C7": 0.02, "C11": 0.0, "N15": -1.27, "C16": 0.32, "N20": -1.13, "C21": 0.35, "C25": 0.3, "N29": -1.17, "C30": 0.29, "N34": -1.32}, "work_function_eV": {"clean": 4.27, "with_it": 3.78}, "d_band_centre_of_the_bonded_atoms_when_clean_eV": 0.9, "largest_move_of_a_slab_atom_Å": 0.25, "wavenumbers_cm-1": "1369i 53 61 72 83 101 109 114 126 132 141 168 189 201 213 225 233 245 247 257 276 287 289 293 307 319 323 339 353 375 385 414 440 495 504 514 525 596 631 659 772 811 888 890 898 925 929 938 1008 1012 1014 1042 1058 1072 1086 1110 1121 1145 1157 1191 1192 1203 1237 1251 1331 1336 1364 1379 1388 1404 1411 1412 1414 1422 1424 1429 1429 1433 1437 1438 1439 1445 1448 1459 1460 1464 2855 2866 2874 2900 2901 2905 2906 2920 2938 2951 2951 2973 2976 2987 2997 3007 3016 3025 3037 3041 3042 3362", "structure_Å": "Ta1 0.00 0.00 1.43; C2 -1.78 2.81 3.39; H3 -2.36 3.14 4.26; H4 -1.72 3.64 2.66; H5 -0.76 2.57 3.72; C6 -2.44 1.58 2.74; C7 -2.48 0.42 3.75; H8 -3.00 -0.45 3.32; H9 -3.01 0.74 4.66; H10 -1.47 0.10 4.04; C11 -3.90 1.93 2.39; H12 -4.39 1.07 1.90; H13 -3.95 2.81 1.73; H14 -4.46 2.17 3.30; N15 -1.66 1.25 1.51; C16 1.77 2.03 2.75; H17 1.44 2.84 3.43; H18 1.65 2.39 1.71; H19 2.85 1.86 2.92; N20 1.01 0.81 2.97; C21 1.10 0.35 4.33; H22 0.63 1.07 5.03; H23 2.16 0.24 4.65; H24 0.60 -0.62 4.46; C25 0.75 -3.25 2.26; H26 1.53 -4.03 2.34; H27 -0.04 -3.67 1.63; H28 0.36 -3.06 3.28; N29 1.33 -2.02 1.69; C30 2.59 -1.78 2.43; H31 2.39 -1.79 3.52; H32 3.03 -0.81 2.17; H33 3.33 -2.57 2.22; N34 -1.45 -1.41 1.38; H35 -1.23 -2.37 1.69; H36 -2.82 -1.51 1.02; Ta(s) 0.73 0.88 -1.26; Ta(s) -1.63 -1.51 -0.81; Ta(s) -1.86 1.84 -0.36; Ta(s) 1.64 -1.86 -0.45; N(s) 2.07 0.07 0.10; N(s) -3.56 -1.84 0.10"}}, "notes": ["Whatever has over nine atoms other than H is in a wider cell than the rest. Each energy is taken against its own cell's clean slab."], "run_times": ["a search for a fragment's poses with the learned potential PET-MAD (204 atoms): 2,293 s on 16 vCPUs (Intel Xeon).", "a search for a step's saddles with the learned potential PET-MAD, 2 runs (204 atoms): 1,537 to 1,887 s each on 16 vCPUs (Intel Xeon).", "rev-vdW-DF2 search for a saddle and its ends in our DFT code, with the learned potential PET-MAD choosing the steps, 3 runs (204 atoms): 3,403 to 7,185 s each on 16 vCPUs (AMD EPYC, Intel Xeon).", "rev-vdW-DF2 relaxation of a slab in our DFT code (168 atoms): 202 s on 16 vCPUs (Intel Xeon).", "a run of our DFT code that needed more memory, 2 runs (168 to 204 atoms): 312 to 373 s each on 16 vCPUs (AMD EPYC).", "rev-vdW-DF2 single point on a slab in our DFT code, with a search for lower electronic states, 2 runs (168 to 204 atoms): 629 to 890 s each on 32 vCPUs (AMD EPYC).", "r²SCAN+rVV10 single point on a slab in our DFT code, with a search for lower electronic states, 2 runs (168 to 204 atoms): 793 to 1,000 s each on 16 vCPUs (AMD EPYC, Intel Xeon).", "optB88-vdW single point on a slab in our DFT code, with a search for lower electronic states, 2 runs (168 to 204 atoms): 441 to 496 s each on 16 vCPUs (Intel Xeon).", "RPBE single point on a slab in our DFT code, with a search for lower electronic states, 2 runs (168 to 204 atoms): 173 to 431 s each on 16 vCPUs (AMD EPYC, Intel Xeon).", "rev-vdW-DF2 single point on a slab in our DFT code, with a search for lower electronic states (168 atoms): 192 s on 16 vCPUs (AMD EPYC).", "searches for saddles and their ends with a learned potential, and not DFT (204 atoms): 34 s on one shared H100.", "rev-vdW-DF2 force constants of an adsorbate by finite differences in our DFT code, 6 runs (204 atoms): 3,363 to 10,218 s each on 16 vCPUs (AMD EPYC, Intel Xeon)."]}